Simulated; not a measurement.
{"formula": "Rb2BeVS4", "space_group": "Fddd", "property": "band gap", "method": {"name": "HSE06, without phonons or spin–orbit coupling", "program": "dft", "known_error": "In our tests on 44 magnetic insulators of 3d metals, HSE06 missed the measured gap, mostly an edge of absorption, by 0.7 eV on average, and was usually too wide."}, "notes": ["The least direct gap is taken within one spin.", "HSE06's band edges were sought on its k-mesh, at points where the ground state's bands lie at or near their edges, and where its own levels pointed to a narrower gap. So a place that symmetry doesn't fix is usually taken from those bands, and is only rough.", "HSE06 can open a false gap in a magnetic chalcogenide, pnictide or intermetallic compound of V, Cr, Fe, Co or Ni that is really a metal, or make a real gap far too wide: in one of our tests three times the measured one.", "Coordinates of k are in the reciprocal axes of the conventional cell.", "The remaining notes are on the crystal's structure and ground state.", "Without a U, r²SCAN+rVV10 can turn an insulating sulfide or selenide with moments into a metal, as r²SCAN did GaV₄S₈ in our tests, though most such metals had no gap in HSE06 either.", "r²SCAN+rVV10 can give a metal moments that are too large, or that the real one lacks, and can choose the wrong order."], "caution": "The crystal's structure or ground state is in some doubt; see the notes after the results.", "values": {"band_gap_eV": 1.36, "gap_type": "indirect", "valence_top_at": "near k = (0.53, 0, 0)", "conduction_bottom_at": "Γ", "least_direct_gap_eV": 1.84, "least_direct_gap_at": "near k = (0.53, 0, 0)"}, "structure": {"origin_choice": 2, "cell": {"a": 5.415, "b": 13.101, "c": 23.297}, "sites": [["Rb", "16g", 0.125, 0.125, 0.3022], ["Be", "8a", 0.125, 0.125, 0.125], ["V", "8b", 0.125, 0.125, 0.625], ["S", "32h", 0.114, 0.2831, 0.4257]], "relaxed_in": "r²SCAN+rVV10", "starting_structure": "a calculated one from the Alexandria database"}, "ground_state": {"method": "r²SCAN+rVV10", "program": "dft", "energy_above_hull_meV_per_atom": 56, "band_gap_eV": 0.0, "magnetic_order": "ferromagnetic", "kind_of_order_is_decided_in_this_method": false}, "notes_on_the_results": {"notes": ["Both edges belong to the majority spin.", "The structure was relaxed as a metal's, since r²SCAN+rVV10 leaves it no gap.", "The remaining notes are on the crystal's structure and ground state.", "The magnetic order is undecided, since the lowest states are too close to rank with confidence."]}, "run_times": {"this_property": ["HSE06 single point with band energies (16 atoms, 40 k-points, bands at 1 k-point, spin-polarised): 64 s on 32 vCPUs (Intel Xeon)."]}}